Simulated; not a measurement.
{"what": "the Al 2p XPS line, atom by atom", "series": ["the Al 2p line in this stack, by the atom's bonds and depth, with typical atoms of the commonest and the most unlike bondings", "the core lines of amorphous Al₂O₃ between electrodes, by the electrode"], "stack": "amorphous Al₂O₃ between Mo(110) electrodes with 6.2 more O per nm²", "model": "The clean cell has 259 atoms and an area of 112 Å², with sides of 10.3 and 10.9 Å. It repeats the electrode and the oxide with no vacuum, so it's a shorted capacitor with two interfaces, whose outer planes of metal are 19.3 Å apart. The electrode is 5 atomic planes of bcc Mo(110). It has r²SCAN's lattice. The oxide has 7 O atoms beyond its formula for each interface. So thin a glass lies partly in layers along the electrodes. The learned potential PET-MAD melted the oxide and cooled it over 19 ps to its bulk's density, with springs that kept the electrode whole and the layers from mixing. r²SCAN took one of 3 such stacks, in which less space charge was frozen than in the lowest, tried 14 local disturbances on it (none of the last round lowered it by over 0.06 eV), and relaxed its atoms and period. It is one model, and a real interface has many structures. A barrier comes from a straight line through the oxide's inner potentials, extended towards the metal, though in a glass they can bend. ", "method": "XPS binding energies by ΔSCF in VASP 6.6.1, with plane waves to 420 eV and PAW potentials, in the meta-GGA r²SCAN, the meta-GGA LAK and the GGA PBEsol, each self-consistent. A binding energy is the total energy with one core electron taken from one atom, less the ground state's, with the atoms held. The valence electrons relax about the hole. The hole is spherical and has no spin, and the other core electrons are frozen, so there are no multiplets, spin–orbit splittings, satellites or widths. The structures were relaxed beforehand in our DFT code's r²SCAN. The runs have the one k-point (¼, ¼, 0), 0.2 eV of Gaussian smearing and no spin. The electron goes to the Fermi level, so the cell stays neutral. The hole's periodic images are removed by this study's own model of a Gaussian charge between grounded plates, with the oxide's calculated optical permittivity. The metal's electrons screen the hole, partly on its own atom, whose gain is counted in the bands within about 1 eV of the Fermi level. Holes are made only in the metal and within about 5.5 Å of it, since in so small a cell a further one and its images can pull the oxide's conduction band down to the Fermi level. The PAW files are Al_GW, Mo_sv and O. Where mixing didn't settle, a run went on by direct minimisation, and any error from FEXCP is that first try's.", "known_errors": "Against measurements, this study's HSE06 values (r²SCAN's at metals) were off on average by 0.32 eV (28.4%) in 55 shifts of atoms at interfaces or defects (with the right sign in 50 of the 51 of 0.3 eV or more), 0.33 eV (12.1%) in 16 shifts between layers (with the right sign in 16 of the 16 of 0.3 eV or more) and 0.42 eV (42% of a typical shift of 1 eV) in 38 lines counted from another element's or from a metal's Fermi level. Our marks are 25% with nine right signs in ten for each of the first two groups, and 0.5 eV for the third. By those, the first misses. Without GeO₂'s values, whose miss led us to change Ge's PAW file, the first group was 0.29 eV (26.6%) off, and the first misses. 49 more measured values have no calculated one. A measured peak's assignment to a bonding is itself often inferred, and some were measured on another shell, as Ga's and Ge's 3d. As a test of the frozen core, HSE06's shifts between gas molecules were set against all-electron ΔSCF in PySCF: Al 2p was, on average over 2 shifts, 0.15 eV (12%) off. The oxide's binding energies include this model's interface dipole, and are probably too high: against 18 measurements, such stacks' barriers for electrons in our DFT code's HSE06 were 0.8 eV off on average (25%) with oxidised interfaces and 1.3 eV (42%) with stoichiometric ones, mostly too low. In r²SCAN, in two stacks on Ru, a 4 × 4 mesh of k-points lowered the metal's line by 0.12 to 0.13 eV, which can be most of a metal atom's shift, and six of the oxide's by up to 0.06 eV (6% of a shift of 1 eV). In four stacks, twice the area moved eight of the oxide's lines by −0.07 to +0.12 eV. It raised most those whose hole draws part of an electron into the oxide, as happens where the barrier is low. ", "conventions": "A shift is positive where the binding energy is higher, and counts from a layer's mean line in the clean stack: Al 2p from that of the amorphous Al₂O₃. A mean line is that of the layer's regular inner atoms, with their mean initial state and the mean screening of up to three of them. In the oxide they are those 3 to 5.5 Å from the metal, which screens them more than it would a thick film, and so unevenly that this zero is uncertain by a few tenths of an eV. A shift's initial-state part is that of the core's Kohn–Sham level in the ground state, and its final-state part is the rest, which comes from how the hole is screened. Each binding energy is calculated as a difference from the same line in a gas, and put on an absolute scale by the measured Al 2p at 79.33 eV in Al(C₅H₇O₂)₃ (as given in Schaaf, Lawrence Berkeley Laboratory preprint LBL-4176, 1975, on an old scale that is probably about 0.2 eV low). A shift uses no measured value. Bader charges are our DFT code's, in r²SCAN, without the hole. Atoms keep their numbers in the clean stack. A depth counts from the plane that divides two layers, which an interface's own atoms can lie on either side of.", "mean_lines": [{"line": "Al 2p", "layer": "amorphous Al₂O₃", "inner_atoms": 22, "of_which_a_hole_counts_in_the_mean": 3, "shift_eV": "the zero", "Al 2p binding energy from the Fermi level, eV": {"r²SCAN": 75.41, "LAK": 75.43, "PBEsol": 75.36}, "standard_deviation_of_their_initial_state_shifts_in_PBEsol_eV": 0.25, "part of the line that is screening by the other layers, in the continuum model, eV": -0.49}], "atoms_with_a_hole": [{"atom": "Al161", "place": "3.2 Å into the amorphous Al₂O₃ from the electrode's outer plane at interface 1", "bonds_angstrom": {"O130": 1.773, "O250": 1.776, "O109": 1.791, "O108": 1.795}, "bader_charge": 2.58, "Al 2p shift, eV": {"r²SCAN": 0.1, "LAK": 0.06, "PBEsol": 0.14}, "parts_of_PBEsol's_shift_eV": {"initial_state": 0.3, "final_state": -0.16}, "Al 2p binding energy from the Fermi level, eV": {"r²SCAN": 75.51, "LAK": 75.49, "PBEsol": 75.5}, "its_gain_of_electrons_with_the_hole_in_r²SCAN": 0.02}, {"atom": "Al88", "place": "5.0 Å into the amorphous Al₂O₃ from the electrode's outer plane at interface 2", "bonds_angstrom": {"O213": 1.774, "O255": 1.859, "O253": 1.879, "O230": 1.896, "O195": 1.97}, "bader_charge": 2.59, "Al 2p shift, eV": {"r²SCAN": 0.4, "LAK": 0.42, "PBEsol": 0.36}, "parts_of_PBEsol's_shift_eV": {"initial_state": 0.24, "final_state": 0.12}, "Al 2p binding energy from the Fermi level, eV": {"r²SCAN": 75.81, "LAK": 75.85, "PBEsol": 75.72}, "its_gain_of_electrons_with_the_hole_in_r²SCAN": 0.01}, {"atom": "Al84", "place": "5.0 Å into the amorphous Al₂O₃ from the electrode's outer plane at interface 2", "bonds_angstrom": {"O104": 1.718, "O243": 1.79, "O138": 1.822, "O179": 1.831}, "bader_charge": 2.58, "Al 2p shift, eV": {"r²SCAN": -0.17, "LAK": -0.16, "PBEsol": -0.2}, "parts_of_PBEsol's_shift_eV": {"initial_state": -0.3, "final_state": 0.1}, "Al 2p binding energy from the Fermi level, eV": {"r²SCAN": 75.23, "LAK": 75.27, "PBEsol": 75.17}, "its_gain_of_electrons_with_the_hole_in_r²SCAN": 0.03}, {"atom": "Al229", "place": "3.0 Å into the amorphous Al₂O₃ from the electrode's outer plane at interface 2", "bonds_angstrom": {"O237": 1.882, "O156": 1.908, "O115": 1.942, "O138": 1.947, "O243": 1.948, "O203": 2.021}, "bader_charge": 2.6, "Al 2p shift, eV": {"r²SCAN": -0.12, "LAK": -0.09, "PBEsol": -0.15}, "parts_of_PBEsol's_shift_eV": {"initial_state": 0.07, "final_state": -0.22}, "Al 2p binding energy from the Fermi level, eV": {"r²SCAN": 75.29, "LAK": 75.35, "PBEsol": 75.21}, "its_gain_of_electrons_with_the_hole_in_r²SCAN": 0.01}], "agreement_of_the_functionals_on_those_shifts": {"margin": 0.1, "all methods": {"on_each_atom's_sign": {"agree": 2, "disagree": 0, "too_close_to_tell": 2}, "on_each_pair's_order": {"agree": 5, "disagree": 0, "too_close_to_tell": 1}}, "LAK against r²SCAN": {"on_each_atom's_sign": {"agree": 2, "disagree": 0, "too_close_to_tell": 2}, "on_each_pair's_order": {"agree": 5, "disagree": 0, "too_close_to_tell": 1}, "mean_difference": 0.005, "mean_absolute_difference_as_percent_of_the_mean_size": 12.7, "mean_absolute_difference_in_changes_between_atoms_as_percent_of_their_mean_size": 11.4}, "PBEsol against r²SCAN": {"on_each_atom's_sign": {"agree": 3, "disagree": 0, "too_close_to_tell": 1}, "on_each_pair's_order": {"agree": 5, "disagree": 0, "too_close_to_tell": 1}, "mean_difference": -0.015, "mean_absolute_difference_as_percent_of_the_mean_size": 17.7, "mean_absolute_difference_in_changes_between_atoms_as_percent_of_their_mean_size": 12.4}}, "PBEsol's initial-state shifts of all the Al atoms, with no hole": [{"layer": "amorphous Al₂O₃", "bonded_to": "four O", "atoms": 29, "mean_eV": -0.06, "range_eV": [-0.63, 0.44]}, {"layer": "amorphous Al₂O₃", "bonded_to": "five O", "atoms": 34, "mean_eV": 0.01, "range_eV": [-0.93, 0.64]}, {"layer": "amorphous Al₂O₃", "bonded_to": "six O", "atoms": 3, "mean_eV": -0.03, "range_eV": [-0.4, 0.25]}], "median minutes for one hole on 32 CPUs, with each functional starting from the last one's orbitals": {"PBEsol": 8.6, "r²SCAN": 5.8, "LAK": 4.6}, "run_times": ["single points of the ground state in VASP, in PBEsol, then r²SCAN, then LAK (259 atoms): 910 s on 32 vCPUs (AMD EPYC).", "single points with a core hole in VASP, in PBEsol, then r²SCAN, then LAK, 4 runs (259 atoms): 1,014 to 1,470 s each on 32 vCPUs (AMD EPYC, Intel Xeon)."]}